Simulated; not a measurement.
{"formula": "Cu2GaAlO4", "space_group": "P-3m1", "property": "dielectric response", "method": {"name": "r²SCAN perturbation theory, at 0 K", "program": "dft", "known_error": "In our tests against measurements, in r²SCAN, electronic permittivities over 5, in transition metals' compounds, were typically 16% too high (12 crystals), and static ones under 20 in those compounds were 13% off (10, mostly measured at room temperature)."}, "notes": ["Our six compounds of Cu had electronic permittivities 15 to 38% too high.", "The indices and the reflectance, at normal incidence, hold well below the gap and above the vibrations, and the polarisability is by Clausius and Mossotti's relation. A single permittivity is a mean over directions, and the single index and the reflectance follow from the mean electronic permittivity. The principal indices are listed lowest first, and the birefringence is their spread.", "Tensors have x along a and y in the plane of a and b, and a Born tensor is that of the atom at its site's listed position, with a row for each direction of the field. An element's sites are numbered in the structure's order.", "The listed frequencies are harmonic, at Γ and transverse, with each degenerate set given once. Stability away from Γ wasn't calculated.", "The remaining notes are on the crystal's structure and ground state.", "r²SCAN binds monovalent Cu in oxides too weakly against divalent Cu and the metal, by about 0.1 eV for each Cu atom in our test against measurement. So it makes Cu₂O unstable against CuO and Cu, though the real one is stable.", "r²SCAN puts Cu's and Ag's filled d levels too high, so such a compound's gap is typically 0.8 to 1.5 eV too narrow, and can close."], "values": {"static_permittivity": 9.42, "electronic_permittivity": 5.36, "ionic_permittivity": 4.06, "refractive_index": 2.32, "principal_refractive_indices": [2.087, 2.421, 2.421], "birefringence": 0.334, "reflectance_below_the_gap": 0.157, "electronic_polarisability_Å3_per_formula_unit": 11.8, "static_permittivity_tensor": [[10.7, 0, 0], [0, 10.7, 0], [0, 0, 6.84]], "electronic_permittivity_tensor": [[5.86, 0, 0], [0, 5.86, 0], [0, 0, 4.36]], "born_charges_e": [{"site": "Cu", "mean": 1.04, "tensor": [[0.77, 0, 0], [0, 0.77, 0], [0, 0, 1.56]]}, {"site": "Ga", "mean": 3.14, "tensor": [[3.37, 0, 0], [0, 3.37, 0], [0, 0, 2.68]]}, {"site": "Al", "mean": 3.12, "tensor": [[3.13, 0, 0], [0, 3.13, 0], [0, 0, 3.09]]}, {"site": "O1", "mean": -2.09, "tensor": [[-2.07, 0, 0], [0, -2.07, 0], [0, 0, -2.12]]}, {"site": "O2", "mean": -2.08, "tensor": [[-1.95, 0, 0], [0, -1.95, 0], [0, 0, -2.33]]}], "infrared_active_frequencies_cm-1": [64, 147, 271, 399, 425, 468, 645, 794], "permittivity_that_each_adds": [0.0, 0.05, 0.01, 1.41, 0.02, 1.77, 0.74, 0.06], "other_optical_frequencies_cm-1": [106, 264, 387, 425, 746, 791], "highest_polar_longitudinal_frequency_cm-1": 849}, "structure": {"cell": {"a": 2.905, "c": 11.375}, "sites": [["Cu", "2d", "1/3", "2/3", 0.2534], ["Ga", "1a", 0, 0, 0], ["Al", "1b", 0, 0, 0.5], ["O", "2d", "1/3", "2/3", 0.0905], ["O", "2d", "1/3", "2/3", 0.4167]], "relaxed_in": "r²SCAN", "starting_structure": "a calculated one from the Open Quantum Materials Database"}, "ground_state": {"method": "r²SCAN", "program": "dft", "energy_above_hull_meV_per_atom": 9, "magnetic_order": "none"}, "notes_on_the_results": {"notes": ["Of the 4.06 that the ions add to the mean permittivity, 1.77 comes from the vibration at 468 cm⁻¹ (kinetic energy 51% O and 49% Al), 1.41 from that at 399 cm⁻¹ (72% O and 26% Ga) and 0.74 from that at 645 cm⁻¹ (78% O). The polar vibrations' mean frequency, weighted by what each adds and taken over inverse squares, is 460 cm⁻¹. That leaves out those under 399 cm⁻¹, which together add only 0.06.", "The lowest optical vibration's kinetic energy is 38% O, 37% Ga and 21% Al, and the highest one's 69% O and 27% Al.", "The structure's symmetry forbids piezoelectricity."]}, "run_times": {"this_property": ["r²SCAN DFPT Γ-point phonons, permittivity and Born charges with their ground state (8 atoms, 225 k-points, 384-point k-mesh for the field's response in a reduced basis): 3.0 min on 16 vCPUs (Intel Xeon)."]}}